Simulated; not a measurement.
{"formula": "Ca4GaSi3", "space_group": "Pmm2", "property": "plasma frequency and Fermi velocity", "method": {"name": "r²SCAN", "program": "The DFT code and BoltzTraP2 26.3.1", "known_error": "In our tests on 28 metals, its plasma frequencies missed the measured ones by 13% in the median and were mostly too high, most of all in the magnets Fe and FeSn, at 1.7 and 2.6 times the measured."}, "notes": ["BoltzTraP2 interpolated the bands from 477 irreducible k-points. The sums over the Fermi surface are at 300 K, without spin–orbit coupling. The plasma frequency is Drude's, unscreened. All electrons are taken to have one mean free path λ, which isn't calculated. Correlations that make electrons heavier are left out."], "values": {"plasma_frequency_eV": 2.46, "rms_fermi_velocity_1e5_m_per_s": 5.16, "resistivity_times_mean_free_path_1e-16_ohm_m2": 44.4, "lowest_plasma_frequency_eV": 0.6, "highest_plasma_frequency_eV": 3.34, "resistivity_times_mean_free_path_along_best_axis_1e-16_ohm_m2": 23.4, "resistivity_times_mean_free_path_along_worst_axis_1e-16_ohm_m2": 513}, "structure": {"cell": {"a": 4.007, "b": 4.504, "c": 10.803}, "sites": [["Ca", "1a", 0, 0, 0], ["Ca", "1b", 0, 0.5, 0.4955], ["Ca", "1c", 0.5, 0, 0.2742], ["Ca", "1d", 0.5, 0.5, 0.7749], ["Ga", "1a", 0, 0, 0.7043], ["Si", "1b", 0, 0.5, 0.2027], ["Si", "1c", 0.5, 0, 0.5648], ["Si", "1d", 0.5, 0.5, 0.0705]], "relaxed_in": "r²SCAN", "starting_structure": "a calculated one from the Materials Project"}, "ground_state": {"method": "r²SCAN", "program": "dft", "energy_above_hull_meV_per_atom": 0, "magnetic_order": "none"}, "notes_on_the_results": {"notes": ["The plasma frequency is 3.34 eV along b, 2.58 along a and 0.60 along c, with a root mean square of 2.46. On their own k-mesh, these sums have 0.21 states per eV and atom at the Fermi level.", "The resistivity times λ is 23.4 × 10⁻¹⁶ Ω m² along b, 43.9 along a and 513 along c, with a harmonic mean of 44.4."]}, "run_times": {"this_property": ["r²SCAN single point with band energies (8 atoms, 240 k-points, bands at 80 k-points): 32 s on 4 vCPUs (AMD EPYC).", "r²SCAN single point with band energies, 4 runs (8 atoms, 240 k-points): from 17 s (bands at 195 k-points) to 18 s (bands at 477 k-points) on 16 vCPUs (AMD EPYC), summing to 69 s.", "BoltzTraP2, band interpolation and Boltzmann transport, 3 runs (8 atoms, 4 bands): from 3 s (80 irreducible k-points) to 3 s (477 irreducible k-points) on 4 vCPUs (Intel Xeon), summing to 9 s.", "Together these used 21 vCPU-minutes."]}}